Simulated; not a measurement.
{"formula": "Ti4NbAu3", "space_group": "P4/mmm", "property": "magnetic ground state among collinear orders", "method": {"name": "r²SCAN", "program": "dft", "known_error": "On metals with no moment on V to Ni or in an f shell in our tests, it told rightly whether a magnet has a net moment or is an antiferromagnet in 4 of 7, gave moments to 7 of 18 that have no magnetic order, and made weak magnets' moments several times too large. Its competing phases and elements may have used any of our builds. Put on one zero, their energies agreed within 0.13 meV per atom in nine of ten, but about one magnetic run in fifty ended in another state."}, "notes": ["The moments are spins alone, and a site's is that within a sphere whose radius is about 0.4 of its atom's shortest bond.", "A label such as Ti1 counts that element's sites, in the structure's order.", "The values with spin–orbit coupling rest on a further run, with no atom moved and the spins started along c. All the others leave it out.", "r²SCAN can give a metal moments that are too large, or that the real one lacks, and can choose the wrong order."], "caution": "Some of these results are doubtful; see the notes after them.", "values": {"magnetic_order": "antiferromagnetic", "kind_of_order_is_decided_in_this_method": false, "net_moment_μB_per_formula_unit": 0.0, "site_moments_μB": {"Ti1": [0.06, -0.06], "Ti2": [0.97, -0.97], "Au1": [0.09, -0.09], "Au2": [0.06, -0.06]}, "with_spin_orbit": {"sizes_of_spin_moments_μB": {"Ti": {"from": 0.06, "to": 0.96}}}, "without_it_on_the_same_k_points": {"sizes_of_spin_moments_μB": {"Ti": {"from": 0.07, "to": 0.98}}}, "list_of_orders": [{"order": "the ground state's order", "energy_meV_per_magnetic_atom": -3.2}, {"order": "parallel spins", "energy_meV_per_magnetic_atom": 0}, {"order": "spins opposed in none of the Ti2–Ti2 pairs at 3.21 Å and all at 3.35 Å", "energy_meV_per_magnetic_atom": 8.3}, {"order": "spins opposed in all of the Ti1–Ti1 pairs at 3.18 Å, all of the Ti2–Ti2 pairs at 3.21 Å and none at 3.35 Å (0.4 to 0.9 μB on Ti)", "energy_meV_per_magnetic_atom": 137}]}, "structure": {"cell": {"a": 3.232, "c": 13.166}, "sites": [["Ti", "2g", 0, 0, 0.1197], ["Ti", "2g", 0, 0, 0.3752], ["Nb", "1c", 0.5, 0.5, 0], ["Au", "1d", 0.5, 0.5, 0.5], ["Au", "2h", 0.5, 0.5, 0.2427]], "relaxed_in": "r²SCAN", "starting_structure": "a calculated one from the Alexandria database"}, "ground_state": {"method": "r²SCAN", "program": "dft", "energy_above_hull_meV_per_atom": 85}, "notes_on_the_results": {"notes": ["By their coarse meshes of k-points, the list's energies can be several meV off.", "The magnetic order is undecided, since the lowest states are too close to rank with confidence. One of them has a net moment of 2.9 μB per formula unit, and the values are for another. Spins are parallel out to 9.71 Å, and opposed in all of the Ti2–Ti2 pairs at 9.88 Å and in none at 10.22 Å. The spins form (001) layers 3.3 to 9.9 Å apart, two up and two down.", "This is the lowest state found from 14 collinear starts. The list's distances and energies, per magnetic atom, are from rougher runs with fewer k-points, on the structure relaxed from parallel spins. With the two compared states relaxed and with the full k-points, this state lies 2.2 meV per magnetic atom below parallel spins. The list leaves out further states, from +23 up. The atoms that count as magnetic here are half of the Ti."]}}